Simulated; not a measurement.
{"material": "amorphous Al₀.₆Dy₀.₄O₁.₅ on 4H-SiC", "family": "amorphous insulators on GaN and silicon carbide", "design": {"channel": "4H-SiC", "host": "Al", "guest": "Dy", "share": 0.4, "nitrogen": 0}, "what": "one periodic stack of amorphous Al₀.₆Dy₀.₄O₁.₅ and 4H-SiC(0001), with two interfaces", "formula": "Al24Dy16C120H24O72Si120", "method": "Quenched from the melt with the learned potential PET-MAD, and partly relaxed in r²SCAN (our DFT code) with the channel's inner planes held. The barriers use this stack's line-up, HSE06 edges for the channel, and dielectric-dependent PBE0 edges for the vibrating glass. The channel is two mirrored halves, whose backs are capped with hydrogen and face each other across a gap.", "check_against_measurements": {"summary": "Barriers for holes were compared with 18 photoemission values from three groups, mostly of simple oxides on GaN. A change of insulator within one group's values was 0.63 eV off, against 1.03 eV for predicting no change, but among the metal oxides alone it was hardly better than predicting no change. Barriers for electrons failed the same check (1.6 eV off, no better than no change), and oxynitrides, the interface's own dipole and the other properties are unchecked.", "properties": {"barrier for holes": {"bar": "missed, with an error in a change of 0.63 eV, where 0.5 was allowed and predicting no change gives 1.03", "least_change_taken_as_resolved": "0.65 eV"}}, "failed": {"barrier for electrons": "an error in a change of 1.63 eV, against a bar of 0.50 and 1.60 for predicting no change"}}, "known_limit": "Against 12 measured cases on GaN and SiC, ten of this method's conduction edges were within about 0.8 eV, as often high as low. MgO's was about 3 eV too low, and that of an oxide of Al and Ti 1.5 eV too high. So a change in the barrier for electrons between insulators was no better than predicting none. Where our DFT code holds a lanthanide's 4f shell in the core, it uses pslibrary's PAW files with an added f projector. That projector was set by agreement with VASP, so a repeat in VASP isn't wholly independent.", "caveats": ["The learned potential treated Dy as Y. DFT has Dy with its 4f shell in the core, so the edges leave out any 4f levels.", "By our own rule, a cell is partly crystallised if its cations' strongest Bragg peak is over half a perfect crystal's. Glassy ones have 0.15 to 0.4 of it, and some lie between.", "The hybrid's gaps of these glasses can miss those of real films by about 2 eV either way. Silica's is 9.9 eV against a measured 8.9 (Afanas'ev and Stesmans, 2000), and MgO's barriers on GaN are 2.3 eV for holes and 0.1 for electrons, against a measured 1.2 and 2.8 (Supardan and colleagues, 2019)."], "against_photoemission": "This very pair wasn't compared. In the check's Al₂O₃ on 4H-SiC, the insulator's conduction edge over the channel's valence edge is 0.82 eV below one group's measured value, and the barrier for holes is 0.71 eV above one group's measured value. This design may miss by another amount.", "quench_ps": 13.8, "partly_crystallised": false, "strongest_bragg_peak_of_the_cations": 0.209, "barriers_ev": {"electrons": 1.244, "holes": 2.145}, "r2scan_gap_at_one_k_point_ev": 2.994, "largest_force_left_ev_angstrom": 0.04, "structure_from_learned_potential": {"lattice_angstrom": [[9.228, 5.328, 0.0], [-9.228, 5.328, 0.0], [0.0, 0.0, 45.156]], "sites_fractional": [["Si", 0.0008, 0.505, 0.6064], ["Si", 0.1654, 0.8343, 0.6073], ["Si", 0.0008, 0.003, 0.6086], ["Si", 0.1617, 0.3354, 0.607], ["Si", 0.3322, 0.6696, 0.6072], ["Si", 0.3307, 0.1705, 0.6086], ["Si", 0.5004, 0.5038, 0.6077], ["Si", 0.6646, 0.8337, 0.6047], ["Si", 0.5051, 0.0052, 0.6071], ["Si", 0.6664, 0.3331, 0.6073], ["Si", 0.832, 0.6647, 0.6072], ["Si", 0.8346, 0.1718, 0.6061], ["C", 0.1671, 0.6699, 0.593], ["C", 0.3342, 0.0036, 0.5946], ["C", 0.1655, 0.1693, 0.5939], ["C", 0.3322, 0.5012, 0.5939], ["C", 0.4984, 0.836, 0.5925], ["C", 0.4991, 0.3356, 0.5946], ["C", 0.6662, 0.6667, 0.5926], ["C", 0.8342, 0.0027, 0.5937], ["C", 0.6678, 0.1691, 0.5924], ["C", 0.8321, 0.4994, 0.5929], ["C", 0.9991, 0.8353, 0.5939], ["C", 0.9995, 0.3375, 0.5923], ["Si", 0.1668, 0.6673, 0.5511], ["Si", 0.3334, 0.0007, 0.5518], ["Si", 0.1665, 0.1669, 0.5516], ["Si", 0.3332, 0.5, 0.5515], ["Si", 0.4993, 0.8339, 0.5509], ["Si", 0.4996, 0.3338, 0.5517], ["Si", 0.6665, 0.6661, 0.551], ["Si", 0.8339, 0.0006, 0.5513], ["Si", 0.6669, 0.1671, 0.5509], ["Si", 0.833, 0.4996, 0.5511], ["Si", 0.9998, 0.8338, 0.5516], ["Si", 0.9999, 0.3341, 0.5508], ["C", 0.1667, 0.5, 0.5373], ["C", 0.3333, 0.8333, 0.5373], ["C", 0.1667, 1.0, 0.5373], ["C", 0.3333, 0.3333, 0.5373], ["C", 0.5, 0.6667, 0.5373], ["C", 0.5, 0.1667, 0.5373], ["C", 0.6667, 0.5, 0.5373], ["C", 0.8333, 0.8333, 0.5373], ["C", 0.6667, 1.0, 0.5373], ["C", 0.8333, 0.3333, 0.5373], ["C", 0.0, 0.6667, 0.5373], ["C", 0.0, 0.1667, 0.5373], ["Si", 0.1667, 0.5, 0.4954], ["Si", 0.3333, 0.8333, 0.4954], ["Si", 0.1667, 1.0, 0.4954], ["Si", 0.3333, 0.3333, 0.4954], ["Si", 0.5, 0.6667, 0.4954], ["Si", 0.5, 0.1667, 0.4954], ["Si", 0.6667, 0.5, 0.4954], ["Si", 0.8333, 0.8333, 0.4954], ["Si", 0.6667, 1.0, 0.4954], ["Si", 0.8333, 0.3333, 0.4954], ["Si", 0.0, 0.6667, 0.4954], ["Si", 0.0, 0.1667, 0.4954], ["C", 0.1667, 0.6667, 0.4814], ["C", 0.3333, 0.0, 0.4814], ["C", 0.1667, 0.1667, 0.4814], ["C", 0.3333, 0.5, 0.4814], ["C", 0.5, 0.8333, 0.4814], ["C", 0.5, 0.3333, 0.4814], ["C", 0.6667, 0.6667, 0.4814], ["C", 0.8333, 0.0, 0.4814], ["C", 0.6667, 0.1667, 0.4814], ["C", 0.8333, 0.5, 0.4814], ["C", 0.0, 0.8333, 0.4814], ["C", 0.0, 0.3333, 0.4814], ["Si", 0.1667, 0.6667, 0.4396], ["Si", 0.3333, 0.0, 0.4396], ["Si", 0.1667, 0.1667, 0.4396], ["Si", 0.3333, 0.5, 0.4396], ["Si", 0.5, 0.8333, 0.4396], ["Si", 0.5, 0.3333, 0.4396], ["Si", 0.6667, 0.6667, 0.4396], ["Si", 0.8333, 0.0, 0.4396], ["Si", 0.6667, 0.1667, 0.4396], ["Si", 0.8333, 0.5, 0.4396], ["Si", 0.0, 0.8333, 0.4396], ["Si", 0.0, 0.3333, 0.4396], ["C", 1.0, 0.5, 0.4258], ["C", 0.1667, 0.8333, 0.4258], ["C", 0.0, 0.0, 0.4258], ["C", 0.1667, 0.3333, 0.4258], ["C", 0.3333, 0.6667, 0.4258], ["C", 0.3333, 0.1667, 0.4258], ["C", 0.5, 0.5, 0.4258], ["C", 0.6667, 0.8333, 0.4258], ["C", 0.5, 1.0, 0.4258], ["C", 0.6667, 0.3333, 0.4258], ["C", 0.8333, 0.6667, 0.4258], ["C", 0.8333, 0.1667, 0.4258], ["Si", 1.0, 0.5, 0.3838], ["Si", 0.1667, 0.8333, 0.3838], ["Si", 0.0, 0.0, 0.3838], ["Si", 0.1667, 0.3333, 0.3838], ["Si", 0.3333, 0.6667, 0.3838], ["Si", 0.3333, 0.1667, 0.3838], ["Si", 0.5, 0.5, 0.3838], ["Si", 0.6667, 0.8333, 0.3838], ["Si", 0.5, 1.0, 0.3838], ["Si", 0.6667, 0.3333, 0.3838], ["Si", 0.8333, 0.6667, 0.3838], ["Si", 0.8333, 0.1667, 0.3838], ["C", 0.1667, 0.6667, 0.3699], ["C", 0.3333, 0.0, 0.3699], ["C", 0.1667, 0.1667, 0.3699], ["C", 0.3333, 0.5, 0.3699], ["C", 0.5, 0.8333, 0.3699], ["C", 0.5, 0.3333, 0.3699], ["C", 0.6667, 0.6667, 0.3699], ["C", 0.8333, 0.0, 0.3699], ["C", 0.6667, 0.1667, 0.3699], ["C", 0.8333, 0.5, 0.3699], ["C", 0.0, 0.8333, 0.3699], ["C", 0.0, 0.3333, 0.3699], ["H", 0.1667, 0.6667, 0.3462], ["H", 0.3333, 0.0, 0.3462], ["H", 0.1667, 0.1667, 0.3462], ["H", 0.3333, 0.5, 0.3462], ["H", 0.5, 0.8333, 0.3462], ["H", 0.5, 0.3333, 0.3462], ["H", 0.6667, 0.6667, 0.3462], ["H", 0.8333, 0.0, 0.3462], ["H", 0.6667, 0.1667, 0.3462], ["H", 0.8333, 0.5, 0.3462], ["H", 0.0, 0.8333, 0.3462], ["H", 0.0, 0.3333, 0.3462], ["Si", 0.9984, 0.5028, 0.9992], ["Si", 0.1643, 0.8378, 0.9998], ["Si", 0.9977, 0.0013, 0.0001], ["Si", 0.167, 0.3402, 0.9992], ["Si", 0.3353, 0.6696, 0.001], ["Si", 0.3313, 0.1729, 0.0014], ["Si", 0.5003, 0.5027, 0.0007], ["Si", 0.6647, 0.8347, 0.002], ["Si", 0.4964, 0.0006, 0.0008], ["Si", 0.6627, 0.3289, 0.9945], ["Si", 0.8274, 0.6662, 0.0003], ["Si", 0.8396, 0.1684, 0.9998], ["C", 0.1667, 0.6714, 0.0134], ["C", 0.3314, 0.002, 0.0142], ["C", 0.1622, 0.1697, 0.0135], ["C", 0.334, 0.5028, 0.0146], ["C", 0.5, 0.8364, 0.0142], ["C", 0.5021, 0.3357, 0.0133], ["C", 0.6662, 0.67, 0.0149], ["C", 0.8319, 0.9988, 0.0147], ["C", 0.6668, 0.1665, 0.0119], ["C", 0.8284, 0.4987, 0.0116], ["C", 0.9974, 0.8332, 0.0135], ["C", 0.9999, 0.3378, 0.0141], ["Si", 0.1664, 0.6674, 0.0555], ["Si", 0.333, 0.0, 0.056], ["Si", 0.1656, 0.1677, 0.0556], ["Si", 0.333, 0.4999, 0.0559], ["Si", 0.5001, 0.834, 0.0563], ["Si", 0.5012, 0.3339, 0.0552], ["Si", 0.6668, 0.6673, 0.0564], ["Si", 0.8333, 0.9998, 0.0562], ["Si", 0.6668, 0.1674, 0.0548], ["Si", 0.8316, 0.4988, 0.0547], ["Si", 0.9996, 0.8331, 0.0558], ["Si", 0.0001, 0.3343, 0.0556], ["C", 0.1667, 0.5, 0.0696], ["C", 0.3333, 0.8333, 0.0696], ["C", 0.1667, 1.0, 0.0696], ["C", 0.3333, 0.3333, 0.0696], ["C", 0.5, 0.6667, 0.0696], ["C", 0.5, 0.1667, 0.0696], ["C", 0.6667, 0.5, 0.0696], ["C", 0.8333, 0.8333, 0.0696], ["C", 0.6667, 1.0, 0.0696], ["C", 0.8333, 0.3333, 0.0696], ["C", 0.0, 0.6667, 0.0696], ["C", 0.0, 0.1667, 0.0696], ["Si", 0.1667, 0.5, 0.1115], ["Si", 0.3333, 0.8333, 0.1115], ["Si", 0.1667, 1.0, 0.1115], ["Si", 0.3333, 0.3333, 0.1115], ["Si", 0.5, 0.6667, 0.1115], ["Si", 0.5, 0.1667, 0.1115], ["Si", 0.6667, 0.5, 0.1115], ["Si", 0.8333, 0.8333, 0.1115], ["Si", 0.6667, 1.0, 0.1115], ["Si", 0.8333, 0.3333, 0.1115], ["Si", 0.0, 0.6667, 0.1115], ["Si", 0.0, 0.1667, 0.1115], ["C", 0.1667, 0.6667, 0.1255], ["C", 0.3333, 0.0, 0.1255], ["C", 0.1667, 0.1667, 0.1255], ["C", 0.3333, 0.5, 0.1255], ["C", 0.5, 0.8333, 0.1255], ["C", 0.5, 0.3333, 0.1255], ["C", 0.6667, 0.6667, 0.1255], ["C", 0.8333, 0.0, 0.1255], ["C", 0.6667, 0.1667, 0.1255], ["C", 0.8333, 0.5, 0.1255], ["C", 0.0, 0.8333, 0.1255], ["C", 0.0, 0.3333, 0.1255], ["Si", 0.1667, 0.6667, 0.1673], ["Si", 0.3333, 0.0, 0.1673], ["Si", 0.1667, 0.1667, 0.1673], ["Si", 0.3333, 0.5, 0.1673], ["Si", 0.5, 0.8333, 0.1673], ["Si", 0.5, 0.3333, 0.1673], ["Si", 0.6667, 0.6667, 0.1673], ["Si", 0.8333, 0.0, 0.1673], ["Si", 0.6667, 0.1667, 0.1673], ["Si", 0.8333, 0.5, 0.1673], ["Si", 0.0, 0.8333, 0.1673], ["Si", 0.0, 0.3333, 0.1673], ["C", 1.0, 0.5, 0.1811], ["C", 0.1667, 0.8333, 0.1811], ["C", 0.0, 0.0, 0.1811], ["C", 0.1667, 0.3333, 0.1811], ["C", 0.3333, 0.6667, 0.1811], ["C", 0.3333, 0.1667, 0.1811], ["C", 0.5, 0.5, 0.1811], ["C", 0.6667, 0.8333, 0.1811], ["C", 0.5, 1.0, 0.1811], ["C", 0.6667, 0.3333, 0.1811], ["C", 0.8333, 0.6667, 0.1811], ["C", 0.8333, 0.1667, 0.1811], ["Si", 1.0, 0.5, 0.223], ["Si", 0.1667, 0.8333, 0.223], ["Si", 0.0, 0.0, 0.223], ["Si", 0.1667, 0.3333, 0.223], ["Si", 0.3333, 0.6667, 0.223], ["Si", 0.3333, 0.1667, 0.223], ["Si", 0.5, 0.5, 0.223], ["Si", 0.6667, 0.8333, 0.223], ["Si", 0.5, 1.0, 0.223], ["Si", 0.6667, 0.3333, 0.223], ["Si", 0.8333, 0.6667, 0.223], ["Si", 0.8333, 0.1667, 0.223], ["C", 0.1667, 0.6667, 0.237], ["C", 0.3333, 0.0, 0.237], ["C", 0.1667, 0.1667, 0.237], ["C", 0.3333, 0.5, 0.237], ["C", 0.5, 0.8333, 0.237], ["C", 0.5, 0.3333, 0.237], ["C", 0.6667, 0.6667, 0.237], ["C", 0.8333, 0.0, 0.237], ["C", 0.6667, 0.1667, 0.237], ["C", 0.8333, 0.5, 0.237], ["C", 0.0, 0.8333, 0.237], ["C", 0.0, 0.3333, 0.237], ["H", 0.1667, 0.6667, 0.2607], ["H", 0.3333, 0.0, 0.2607], ["H", 0.1667, 0.1667, 0.2607], ["H", 0.3333, 0.5, 0.2607], ["H", 0.5, 0.8333, 0.2607], ["H", 0.5, 0.3333, 0.2607], ["H", 0.6667, 0.6667, 0.2607], ["H", 0.8333, 0.0, 0.2607], ["H", 0.6667, 0.1667, 0.2607], ["H", 0.8333, 0.5, 0.2607], ["H", 0.0, 0.8333, 0.2607], ["H", 0.0, 0.3333, 0.2607], ["O", 0.6957, 0.2653, 0.7451], ["O", 0.0586, 0.9385, 0.8563], ["Al", 0.7315, 0.9473, 0.7692], ["Dy", 0.0333, 0.9676, 0.7442], ["Al", 0.5553, 0.8913, 0.7099], ["O", 0.1914, 0.3364, 0.7973], ["O", 0.3873, 0.3581, 0.6984], ["Dy", 0.8419, 0.4607, 0.8372], ["Dy", 0.393, 0.8825, 0.7943], ["O", 0.3293, 0.4904, 0.8719], ["O", 0.8312, 0.6499, 0.6428], ["O", 0.3238, 0.1644, 0.9661], ["Al", 0.5419, 0.891, 0.9398], ["Al", 0.3893, 0.6039, 0.9026], ["O", 0.6662, 0.5007, 0.7287], ["Dy", 0.8619, 0.2125, 0.7246], ["O", 0.3807, 0.2495, 0.8399], ["Al", 0.174, 0.5203, 0.9503], ["O", 0.4035, 0.9158, 0.713], ["Al", 0.331, 0.0268, 0.9485], ["O", 0.5216, 0.5268, 0.9657], ["O", 0.6166, 0.9794, 0.7449], ["O", 0.4686, 0.7959, 0.907], ["O", 0.8392, 0.1903, 0.6428], ["O", 0.0038, 0.7346, 0.9114], ["Dy", 0.5106, 0.4634, 0.8572], ["O", 0.344, 0.672, 0.6433], ["O", 0.7671, 0.464, 0.7911], ["O", 0.837, 0.8553, 0.9208], ["O", 0.3202, 0.4992, 0.7446], ["O", 0.6174, 0.8742, 0.7993], ["Al", 0.5642, 0.7399, 0.8262], ["O", 0.4337, 0.0803, 0.768], ["O", 0.018, 0.5151, 0.9635], ["O", 0.0291, 0.4052, 0.7541], ["O", 0.2605, 0.8287, 0.8811], ["Al", 0.83, 0.0029, 0.9429], ["O", 0.6798, 0.7113, 0.8494], ["O", 0.1523, 0.9027, 0.7035], ["Al", 0.3261, 0.5108, 0.7847], ["O", 0.8897, 0.1216, 0.7715], ["O", 0.2556, 0.6261, 0.7947], ["O", 0.5338, 0.0655, 0.871], ["O", 0.6947, 0.0391, 0.6902], ["O", 0.5412, 0.7366, 0.6949], ["O", 0.1482, 0.6371, 0.7122], ["Al", 0.4939, 0.6747, 0.6587], ["O", 0.1346, 0.3313, 0.6432], ["Dy", 0.1686, 0.2091, 0.6797], ["Dy", 0.3066, 0.1712, 0.7931], ["O", 0.2193, 0.1828, 0.7431], ["O", 0.9763, 0.3848, 0.815], ["Dy", 0.8165, 0.9134, 0.676], ["O", 0.3396, 0.6752, 0.9646], ["O", 0.8672, 0.1536, 0.9654], ["O", 0.65, 0.8196, 0.6408], ["O", 0.2068, 0.5754, 0.9137], ["O", 0.2782, 0.9588, 0.8218], ["O", 0.5053, 0.5209, 0.6451], ["O", 0.16, 0.8648, 0.9618], ["Al", 0.6818, 0.1795, 0.6669], ["O", 0.4661, 0.9778, 0.963], ["O", 0.7732, 0.8329, 0.7489], ["Al", 0.7821, 0.6867, 0.732], ["O", 0.6593, 0.3177, 0.6436], ["O", 0.6565, 0.8343, 0.9626], ["Al", 0.6515, 0.3921, 0.7609], ["Al", 0.3648, 0.3565, 0.7368], ["Dy", 0.5986, 0.4207, 0.6813], ["Al", 0.5333, 0.1063, 0.7354], ["Al", 0.9759, 0.8216, 0.9428], ["O", 0.6587, 0.31, 0.9588], ["O", 0.5525, 0.5995, 0.9101], ["Al", 0.6519, 0.6608, 0.9431], ["O", 0.9872, 0.6904, 0.8205], ["O", 0.0916, 0.3619, 0.6968], ["Al", 0.2205, 0.8133, 0.7263], ["O", 0.5243, 0.0245, 0.6436], ["O", 0.5387, 0.1823, 0.6953], ["Dy", 0.196, 0.5263, 0.8398], ["O", 0.6833, 0.4073, 0.8749], ["O", 0.4583, 0.5614, 0.8127], ["O", 0.0757, 0.9839, 0.7916], ["O", 0.0101, 0.5109, 0.6432], ["Dy", 0.0107, 0.6007, 0.7764], ["O", 0.473, 0.3645, 0.7674], ["O", 0.8191, 0.682, 0.963], ["Dy", 0.3088, 0.0563, 0.8674], ["Al", 0.0842, 0.8803, 0.8206], ["Dy", 0.868, 0.7806, 0.8772], ["Al", 0.0143, 0.2937, 0.7867], ["Dy", 0.6334, 0.2222, 0.9101], ["O", 0.0027, 0.0118, 0.6452], ["Al", 0.1647, 0.4909, 0.7256], ["O", 0.8391, 0.3329, 0.6864], ["O", 0.8255, 0.7315, 0.6947], ["O", 0.0321, 0.5426, 0.8675], ["Dy", 0.3421, 0.0052, 0.671], ["O", 0.6978, 0.0367, 0.9236], ["O", 0.9463, 0.7152, 0.7461], ["Al", 0.1177, 0.6698, 0.8957], ["O", 0.968, 0.0734, 0.7068], ["O", 0.1768, 0.3683, 0.9637], ["O", 0.3209, 0.1713, 0.6455], ["O", 0.2117, 0.8065, 0.7639], ["Al", 0.443, 0.8784, 0.8746], ["O", 0.395, 0.1017, 0.9144], ["O", 0.1648, 0.8298, 0.6439], ["Al", 0.9898, 0.3574, 0.6628], ["O", 0.4328, 0.7729, 0.8439], ["O", 0.9792, 0.9801, 0.9633], ["Dy", 0.9951, 0.6837, 0.6759]]}, "structure_after_r2scan": {"lattice_angstrom": [[9.228, 5.328, 0.0], [-9.228, 5.328, 0.0], [0.0, 0.0, 45.156]], "sites_fractional": [["Si", 0.0014, 0.501, 0.6065], ["Si", 0.1659, 0.8314, 0.6072], ["Si", 0.001, 0.0003, 0.608], ["Si", 0.1625, 0.3325, 0.6069], ["Si", 0.3332, 0.6668, 0.6071], ["Si", 0.3309, 0.1659, 0.6086], ["Si", 0.5015, 0.5, 0.6076], ["Si", 0.6648, 0.8312, 0.6047], ["Si", 0.5055, 0.0025, 0.6068], ["Si", 0.667, 0.3307, 0.6078], ["Si", 0.8357, 0.6676, 0.607], ["Si", 0.8346, 0.1691, 0.6057], ["C", 0.1673, 0.6667, 0.5931], ["C", 0.3347, 0.0004, 0.5944], ["C", 0.1666, 0.1673, 0.5938], ["C", 0.3331, 0.4987, 0.5938], ["C", 0.499, 0.8338, 0.5924], ["C", 0.4997, 0.3323, 0.5947], ["C", 0.6672, 0.6649, 0.5925], ["C", 0.8339, 0.0002, 0.5935], ["C", 0.6681, 0.1675, 0.5923], ["C", 0.833, 0.4987, 0.5936], ["C", 0.0017, 0.8351, 0.5931], ["C", 0.0002, 0.3348, 0.5921], ["Si", 0.1668, 0.6666, 0.5512], ["Si", 0.3334, 0.0001, 0.5518], ["Si", 0.1668, 0.1666, 0.5516], ["Si", 0.3332, 0.4995, 0.5516], ["Si", 0.4993, 0.8335, 0.5509], ["Si", 0.4998, 0.3332, 0.5519], ["Si", 0.6667, 0.6658, 0.551], ["Si", 0.8337, 0.0, 0.5513], ["Si", 0.6669, 0.1669, 0.5509], ["Si", 0.833, 0.4994, 0.5515], ["Si", 0.0004, 0.8339, 0.5514], ["Si", 0.0, 0.3338, 0.5508], ["C", 0.1667, 0.5, 0.5373], ["C", 0.3333, 0.8333, 0.5373], ["C", 0.1667, 1.0, 0.5373], ["C", 0.3333, 0.3333, 0.5373], ["C", 0.5, 0.6667, 0.5373], ["C", 0.5, 0.1667, 0.5373], ["C", 0.6667, 0.5, 0.5373], ["C", 0.8333, 0.8333, 0.5373], ["C", 0.6667, 1.0, 0.5373], ["C", 0.8333, 0.3333, 0.5373], ["C", 0.0, 0.6667, 0.5373], ["C", 0.0, 0.1667, 0.5373], ["Si", 0.1667, 0.5, 0.4954], ["Si", 0.3333, 0.8333, 0.4954], ["Si", 0.1667, 1.0, 0.4954], ["Si", 0.3333, 0.3333, 0.4954], ["Si", 0.5, 0.6667, 0.4954], ["Si", 0.5, 0.1667, 0.4954], ["Si", 0.6667, 0.5, 0.4954], ["Si", 0.8333, 0.8333, 0.4954], ["Si", 0.6667, 1.0, 0.4954], ["Si", 0.8333, 0.3333, 0.4954], ["Si", 0.0, 0.6667, 0.4954], ["Si", 0.0, 0.1667, 0.4954], ["C", 0.1667, 0.6667, 0.4814], ["C", 0.3333, 0.0, 0.4814], ["C", 0.1667, 0.1667, 0.4814], ["C", 0.3333, 0.5, 0.4814], ["C", 0.5, 0.8333, 0.4814], ["C", 0.5, 0.3333, 0.4814], ["C", 0.6667, 0.6667, 0.4814], ["C", 0.8333, 0.0, 0.4814], ["C", 0.6667, 0.1667, 0.4814], ["C", 0.8333, 0.5, 0.4814], ["C", 0.0, 0.8333, 0.4814], ["C", 0.0, 0.3333, 0.4814], ["Si", 0.1667, 0.6667, 0.4396], ["Si", 0.3333, 0.0, 0.4396], ["Si", 0.1667, 0.1667, 0.4396], ["Si", 0.3333, 0.5, 0.4396], ["Si", 0.5, 0.8333, 0.4396], ["Si", 0.5, 0.3333, 0.4396], ["Si", 0.6667, 0.6667, 0.4396], ["Si", 0.8333, 0.0, 0.4396], ["Si", 0.6667, 0.1667, 0.4396], ["Si", 0.8333, 0.5, 0.4396], ["Si", 0.0, 0.8333, 0.4396], ["Si", 0.0, 0.3333, 0.4396], ["C", 1.0, 0.5, 0.4258], ["C", 0.1667, 0.8333, 0.4258], ["C", 0.0, 0.0, 0.4258], ["C", 0.1667, 0.3333, 0.4258], ["C", 0.3333, 0.6667, 0.4258], ["C", 0.3333, 0.1667, 0.4258], ["C", 0.5, 0.5, 0.4258], ["C", 0.6667, 0.8333, 0.4258], ["C", 0.5, 1.0, 0.4258], ["C", 0.6667, 0.3333, 0.4258], ["C", 0.8333, 0.6667, 0.4258], ["C", 0.8333, 0.1667, 0.4258], ["Si", 1.0, 0.5, 0.3838], ["Si", 0.1667, 0.8333, 0.3838], ["Si", 0.0, 0.0, 0.3838], ["Si", 0.1667, 0.3333, 0.3838], ["Si", 0.3333, 0.6667, 0.3838], ["Si", 0.3333, 0.1667, 0.3838], ["Si", 0.5, 0.5, 0.3838], ["Si", 0.6667, 0.8333, 0.3838], ["Si", 0.5, 1.0, 0.3838], ["Si", 0.6667, 0.3333, 0.3838], ["Si", 0.8333, 0.6667, 0.3838], ["Si", 0.8333, 0.1667, 0.3838], ["C", 0.1667, 0.6667, 0.3699], ["C", 0.3333, 0.0, 0.3699], ["C", 0.1667, 0.1667, 0.3699], ["C", 0.3333, 0.5, 0.3699], ["C", 0.5, 0.8333, 0.3699], ["C", 0.5, 0.3333, 0.3699], ["C", 0.6667, 0.6667, 0.3699], ["C", 0.8333, 0.0, 0.3699], ["C", 0.6667, 0.1667, 0.3699], ["C", 0.8333, 0.5, 0.3699], ["C", 0.0, 0.8333, 0.3699], ["C", 0.0, 0.3333, 0.3699], ["H", 0.1667, 0.6667, 0.3462], ["H", 0.3333, 0.0, 0.3462], ["H", 0.1667, 0.1667, 0.3462], ["H", 0.3333, 0.5, 0.3462], ["H", 0.5, 0.8333, 0.3462], ["H", 0.5, 0.3333, 0.3462], ["H", 0.6667, 0.6667, 0.3462], ["H", 0.8333, 0.0, 0.3462], ["H", 0.6667, 0.1667, 0.3462], ["H", 0.8333, 0.5, 0.3462], ["H", 0.0, 0.8333, 0.3462], ["H", 0.0, 0.3333, 0.3462], ["Si", 0.9998, 0.5007, 0.9991], ["Si", 0.1642, 0.8352, 0.0002], ["Si", 0.9973, 0.9981, 0.9998], ["Si", 0.1673, 0.3375, 0.9993], ["Si", 0.3366, 0.669, 0.0009], ["Si", 0.3315, 0.171, 0.0009], ["Si", 0.5006, 0.5008, 0.0002], ["Si", 0.6651, 0.8311, 0.0023], ["Si", 0.4966, 0.9986, 0.0009], ["Si", 0.6626, 0.3254, 0.9945], ["Si", 0.828, 0.6627, 0.0006], ["Si", 0.8391, 0.1652, 0.9992], ["C", 0.1677, 0.6697, 0.0134], ["C", 0.3316, 0.0006, 0.0141], ["C", 0.1625, 0.1672, 0.0133], ["C", 0.3346, 0.5015, 0.0144], ["C", 0.5006, 0.8347, 0.0143], ["C", 0.5018, 0.3338, 0.013], ["C", 0.6665, 0.667, 0.015], ["C", 0.8321, 0.9966, 0.0145], ["C", 0.6673, 0.164, 0.0119], ["C", 0.8295, 0.4959, 0.0116], ["C", 0.9972, 0.8309, 0.0136], ["C", 0.9996, 0.3348, 0.0138], ["Si", 0.1666, 0.6671, 0.0555], ["Si", 0.3331, 1.0, 0.0559], ["Si", 0.1654, 0.1671, 0.0554], ["Si", 0.3332, 0.4998, 0.0558], ["Si", 0.5002, 0.8336, 0.0563], ["Si", 0.501, 0.3336, 0.055], ["Si", 0.6668, 0.6667, 0.0563], ["Si", 0.8333, 0.9994, 0.056], ["Si", 0.667, 0.1668, 0.0547], ["Si", 0.8318, 0.4981, 0.0546], ["Si", 0.9994, 0.8327, 0.0558], ["Si", 0.9998, 0.3336, 0.0554], ["C", 0.1667, 0.5, 0.0696], ["C", 0.3333, 0.8333, 0.0696], ["C", 0.1667, 1.0, 0.0696], ["C", 0.3333, 0.3333, 0.0696], ["C", 0.5, 0.6667, 0.0696], ["C", 0.5, 0.1667, 0.0696], ["C", 0.6667, 0.5, 0.0696], ["C", 0.8333, 0.8333, 0.0696], ["C", 0.6667, 1.0, 0.0696], ["C", 0.8333, 0.3333, 0.0696], ["C", 0.0, 0.6667, 0.0696], ["C", 0.0, 0.1667, 0.0696], ["Si", 0.1667, 0.5, 0.1115], ["Si", 0.3333, 0.8333, 0.1115], ["Si", 0.1667, 1.0, 0.1115], ["Si", 0.3333, 0.3333, 0.1115], ["Si", 0.5, 0.6667, 0.1115], ["Si", 0.5, 0.1667, 0.1115], ["Si", 0.6667, 0.5, 0.1115], ["Si", 0.8333, 0.8333, 0.1115], ["Si", 0.6667, 1.0, 0.1115], ["Si", 0.8333, 0.3333, 0.1115], ["Si", 0.0, 0.6667, 0.1115], ["Si", 0.0, 0.1667, 0.1115], ["C", 0.1667, 0.6667, 0.1255], ["C", 0.3333, 0.0, 0.1255], ["C", 0.1667, 0.1667, 0.1255], ["C", 0.3333, 0.5, 0.1255], ["C", 0.5, 0.8333, 0.1255], ["C", 0.5, 0.3333, 0.1255], ["C", 0.6667, 0.6667, 0.1255], ["C", 0.8333, 0.0, 0.1255], ["C", 0.6667, 0.1667, 0.1255], ["C", 0.8333, 0.5, 0.1255], ["C", 0.0, 0.8333, 0.1255], ["C", 0.0, 0.3333, 0.1255], ["Si", 0.1667, 0.6667, 0.1673], ["Si", 0.3333, 0.0, 0.1673], ["Si", 0.1667, 0.1667, 0.1673], ["Si", 0.3333, 0.5, 0.1673], ["Si", 0.5, 0.8333, 0.1673], ["Si", 0.5, 0.3333, 0.1673], ["Si", 0.6667, 0.6667, 0.1673], ["Si", 0.8333, 0.0, 0.1673], ["Si", 0.6667, 0.1667, 0.1673], ["Si", 0.8333, 0.5, 0.1673], ["Si", 0.0, 0.8333, 0.1673], ["Si", 0.0, 0.3333, 0.1673], ["C", 1.0, 0.5, 0.1811], ["C", 0.1667, 0.8333, 0.1811], ["C", 0.0, 0.0, 0.1811], ["C", 0.1667, 0.3333, 0.1811], ["C", 0.3333, 0.6667, 0.1811], ["C", 0.3333, 0.1667, 0.1811], ["C", 0.5, 0.5, 0.1811], ["C", 0.6667, 0.8333, 0.1811], ["C", 0.5, 1.0, 0.1811], ["C", 0.6667, 0.3333, 0.1811], ["C", 0.8333, 0.6667, 0.1811], ["C", 0.8333, 0.1667, 0.1811], ["Si", 1.0, 0.5, 0.223], ["Si", 0.1667, 0.8333, 0.223], ["Si", 0.0, 0.0, 0.223], ["Si", 0.1667, 0.3333, 0.223], ["Si", 0.3333, 0.6667, 0.223], ["Si", 0.3333, 0.1667, 0.223], ["Si", 0.5, 0.5, 0.223], ["Si", 0.6667, 0.8333, 0.223], ["Si", 0.5, 1.0, 0.223], ["Si", 0.6667, 0.3333, 0.223], ["Si", 0.8333, 0.6667, 0.223], ["Si", 0.8333, 0.1667, 0.223], ["C", 0.1667, 0.6667, 0.237], ["C", 0.3333, 0.0, 0.237], ["C", 0.1667, 0.1667, 0.237], ["C", 0.3333, 0.5, 0.237], ["C", 0.5, 0.8333, 0.237], ["C", 0.5, 0.3333, 0.237], ["C", 0.6667, 0.6667, 0.237], ["C", 0.8333, 0.0, 0.237], ["C", 0.6667, 0.1667, 0.237], ["C", 0.8333, 0.5, 0.237], ["C", 0.0, 0.8333, 0.237], ["C", 0.0, 0.3333, 0.237], ["H", 0.1667, 0.6667, 0.2607], ["H", 0.3333, 0.0, 0.2607], ["H", 0.1667, 0.1667, 0.2607], ["H", 0.3333, 0.5, 0.2607], ["H", 0.5, 0.8333, 0.2607], ["H", 0.5, 0.3333, 0.2607], ["H", 0.6667, 0.6667, 0.2607], ["H", 0.8333, 0.0, 0.2607], ["H", 0.6667, 0.1667, 0.2607], ["H", 0.8333, 0.5, 0.2607], ["H", 0.0, 0.8333, 0.2607], ["H", 0.0, 0.3333, 0.2607], ["O", 0.696, 0.2387, 0.7457], ["O", 0.0508, 0.904, 0.8566], ["Al", 0.7322, 0.921, 0.7687], ["Dy", 0.0327, 0.9373, 0.7439], ["Al", 0.5629, 0.8762, 0.7081], ["O", 0.1891, 0.3051, 0.7975], ["O", 0.3801, 0.3275, 0.6991], ["Dy", 0.8385, 0.4325, 0.8372], ["Dy", 0.3897, 0.8536, 0.7951], ["O", 0.3294, 0.4673, 0.8722], ["O", 0.8454, 0.6726, 0.6427], ["O", 0.3235, 0.1602, 0.9656], ["Al", 0.5251, 0.8665, 0.9414], ["Al", 0.3935, 0.5836, 0.9024], ["O", 0.6587, 0.4712, 0.7304], ["Dy", 0.8599, 0.1856, 0.7243], ["O", 0.3758, 0.2217, 0.8398], ["Al", 0.1784, 0.5166, 0.9503], ["O", 0.4091, 0.8977, 0.7123], ["Al", 0.3285, 0.0197, 0.9491], ["O", 0.5216, 0.5256, 0.9652], ["O", 0.6273, 0.9604, 0.743], ["O", 0.4679, 0.7746, 0.9073], ["O", 0.8394, 0.1883, 0.6421], ["O", 0.0045, 0.7207, 0.9124], ["Dy", 0.5076, 0.4377, 0.856], ["O", 0.3458, 0.6679, 0.6432], ["O", 0.7665, 0.4363, 0.7915], ["O", 0.8303, 0.8382, 0.9211], ["O", 0.317, 0.4681, 0.7454], ["O", 0.6122, 0.8454, 0.7979], ["Al", 0.5641, 0.7146, 0.8255], ["O", 0.4327, 0.0489, 0.7683], ["O", 0.0246, 0.5155, 0.9634], ["O", 0.0288, 0.3779, 0.7545], ["O", 0.2587, 0.8023, 0.8802], ["Al", 0.8197, 0.9905, 0.9434], ["O", 0.6816, 0.6852, 0.8479], ["O", 0.1522, 0.8731, 0.7037], ["Al", 0.3214, 0.4806, 0.7858], ["O", 0.8897, 0.0948, 0.7714], ["O", 0.2507, 0.5954, 0.7962], ["O", 0.5282, 0.043, 0.8713], ["O", 0.6997, 0.0236, 0.6884], ["O", 0.5485, 0.7194, 0.6942], ["O", 0.1553, 0.6109, 0.7112], ["Al", 0.4939, 0.6653, 0.6581], ["O", 0.1349, 0.3243, 0.6432], ["Dy", 0.1613, 0.189, 0.6782], ["Dy", 0.3012, 0.1378, 0.7935], ["O", 0.2172, 0.1515, 0.7443], ["O", 0.9748, 0.3538, 0.8163], ["Dy", 0.8186, 0.876, 0.6751], ["O", 0.3452, 0.6782, 0.9639], ["O", 0.865, 0.1473, 0.9647], ["O", 0.649, 0.8138, 0.6407], ["O", 0.2081, 0.5578, 0.9131], ["O", 0.2746, 0.9304, 0.8222], ["O", 0.5067, 0.5128, 0.6449], ["O", 0.1582, 0.8595, 0.9622], ["Al", 0.6838, 0.169, 0.6672], ["O", 0.4627, 0.9711, 0.9633], ["O", 0.7757, 0.805, 0.7493], ["Al", 0.7807, 0.6551, 0.7336], ["O", 0.6614, 0.3142, 0.6442], ["O", 0.6556, 0.8267, 0.9633], ["Al", 0.6484, 0.3619, 0.7619], ["Al", 0.3613, 0.3248, 0.7377], ["Dy", 0.5958, 0.4067, 0.6828], ["Al", 0.5342, 0.0807, 0.7358], ["Al", 0.9757, 0.8122, 0.9433], ["O", 0.6561, 0.3022, 0.959], ["O", 0.5603, 0.5853, 0.9091], ["Al", 0.6569, 0.6541, 0.9425], ["O", 0.9919, 0.6588, 0.82], ["O", 0.0856, 0.3349, 0.6971], ["Al", 0.2264, 0.7859, 0.7256], ["O", 0.5242, 0.0195, 0.6434], ["O", 0.5421, 0.1665, 0.6956], ["Dy", 0.1895, 0.5036, 0.8415], ["O", 0.6785, 0.3846, 0.8742], ["O", 0.4591, 0.5349, 0.8124], ["O", 0.0717, 0.9493, 0.7915], ["O", 0.009, 0.5011, 0.6434], ["Dy", 0.0114, 0.5718, 0.7766], ["O", 0.469, 0.3303, 0.7682], ["O", 0.8203, 0.6733, 0.9633], ["Dy", 0.3023, 0.0303, 0.8674], ["Al", 0.0795, 0.8479, 0.8211], ["Dy", 0.8585, 0.7525, 0.8783], ["Al", 0.0127, 0.2649, 0.7872], ["Dy", 0.6253, 0.2009, 0.9104], ["O", 0.0009, 0.005, 0.6445], ["Al", 0.1642, 0.4632, 0.7261], ["O", 0.8408, 0.32, 0.6873], ["O", 0.8162, 0.6894, 0.6957], ["O", 0.0244, 0.5195, 0.8688], ["Dy", 0.3436, 0.9949, 0.6715], ["O", 0.6828, 0.0172, 0.9245], ["O", 0.9472, 0.6851, 0.7462], ["Al", 0.1141, 0.6506, 0.8962], ["O", 0.9665, 0.0411, 0.706], ["O", 0.1798, 0.3652, 0.9638], ["O", 0.3202, 0.1598, 0.6454], ["O", 0.2161, 0.7736, 0.7631], ["Al", 0.443, 0.8562, 0.8748], ["O", 0.3869, 0.0826, 0.9142], ["O", 0.1655, 0.8238, 0.6436], ["Al", 0.9888, 0.3457, 0.6631], ["O", 0.4371, 0.7508, 0.8443], ["O", 0.9753, 0.9718, 0.9629], ["Dy", 0.9985, 0.6663, 0.6755]]}, "definitions": "The barrier for holes is the channel's valence edge less the insulator's, and that for electrons is the insulator's conduction edge less the channel's. By our own rule, the glass's valence edge passes over one filled level for every 20 anions, which in oxides usually puts it 0.2 to 0.7 eV under the highest, and with nitrogen can put it further. Its conduction edge passes over up to as many empty levels that are spread over fewer than ten atoms.", "run_times": ["r²SCAN and HSE06 on the channel's crystal in our DFT code (8 atoms): 8 s on 16 vCPUs (Intel Xeon).", "melt, quench and vibrations of the glass with PET-MAD, 6 runs (110 atoms): 1,160 to 1,350 s each on 4 vCPUs (Intel Xeon).", "r²SCAN relaxation of the glass in our DFT code, 6 runs (110 atoms): 170 to 516 s each on 16 vCPUs (Intel Xeon).", "levels of the glass in our DFT code, once with HSE06 and twice with dielectric-dependent PBE0, 6 runs (110 atoms): 285 to 752 s each on 16 vCPUs (Intel Xeon).", "melt and quench of the insulator on the channel with PET-MAD, 10 runs (280 atoms): 725 to 2,323 s each on 16 vCPUs (AMD EPYC, Intel Xeon).", "r²SCAN relaxation of the stack in our DFT code, 10 runs (376 atoms): 175 to 543 s each on 16 vCPUs (Intel Xeon)."]}